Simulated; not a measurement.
{"formula": "BiGaAsO6", "space_group": "P-31c", "property": "Bader charges", "method": {"name": "r²SCAN, with Bader's analysis of the density", "program": "our DFT code", "known_error": "In our tests on over 100 crystals, our DFT code's and VASP's mean charges of an element differed by 0.01 e in the median, and by about 0.3 e at most, in perchlorates, where our DFT code's match a calculation with all the electrons."}, "notes": ["A Bader charge is not an oxidation state: in a salt it's usually smaller, and in an alloy it also counts how the atoms share the space.", "Our own script averages the atoms' charges, and gives any maximum of the density on a bond between two like atoms of a non-metal or metalloid to those atoms.", "Electrons between the atoms, as in an electride, count as an atom's unless the density has a maximum there.", "The values leave out spin–orbit coupling."], "caution": "The crystal's structure or ground state is in some doubt; see the notes after the results.", "structure": {"cell": {"a": 5.019, "c": 9.413}, "sites": [["Bi", "2b", 0, 0, 0], ["Ga", "2c", "1/3", "2/3", 0.25], ["As", "2d", "2/3", "1/3", 0.25], ["O", "12i", 0.0184, 0.3771, 0.641]], "relaxed_in": "r²SCAN", "starting_structure": "a calculated one from the Alexandria database"}, "values": {"mean_charges_e": {"Bi": 2.3, "Ga": 2.03, "As": 2.88, "O": -1.2}, "mean_basin_volumes_Å3": {"Bi": 15.6, "Ga": 6.8, "As": 5.8, "O": 12.4}}, "ground_state": {"method": "r²SCAN", "program": "our DFT code", "energy_above_hull_meV_per_atom": 91, "magnetic_order": "none"}, "notes_on_the_results": {"notes": ["The remaining notes are on the crystal's structure and ground state.", "By the formula's charges, its Bi has a partly filled s shell, so in the real crystal those ions may split into two valences and open a gap. In our tests BaBiO₃, SrBiO₃ and BiO₂ were metals with one Bi site, but had gaps in lower forms with two."]}, "run_times": {"this_property": ["Our DFT code, r²SCAN single point with Bader charges (18 atoms, 600 k-points): 12 s on 16 vCPUs (AMD EPYC)."]}}